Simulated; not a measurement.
{"formula": "AgBi2F8", "space_group": "C2/m", "property": "relaxed structure and formation energy", "method": {"name": "r²SCAN", "program": "dft", "known_error": "On oxides and halides in our tests, it missed measured formation enthalpies by 0.07 eV per atom and volumes by 1% on average. Its competing phases and elements may have used any of our builds. Put on one zero, their energies agreed within 0.13 meV per atom in nine of ten, but about one magnetic run in fifty ended in another state."}, "notes": ["A learned potential took the relaxation's first steps, and DFT finished it. No distortion of lower symmetry was looked for, except any that an order of spins or orbitals brings, so the crystal may be unstable against one.", "The values with spin–orbit coupling rest on a further run, with no atom moved and the spins started along c. All the others leave it out. In our tests on four compounds of Pb, formation energies lay 0.12 eV per atom below measured enthalpies on average without the coupling, and 0.03 below with it.", "The hull is built from a list of measured and predicted phases of these elements, in the same method. Most of those were relaxed by a learned potential and then loosely by DFT, which in a few left the potential's cell as it was.", "In our tests the cohesive energies of 22 transition metals missed by 0.4 eV per atom on average, and a compound carries its elements' errors in proportion.", "Without spin–orbit coupling, which lowers free atoms of Tl, Pb, Bi and Po, the cohesive energy is too high.", "A label such as F1 counts that element's sites, in the structure's order.", "The formation energy is relative to fcc Ag, rhombohedral Bi and F₂ molecules.", "Our list of phases has no other structure of this formula, so none was compared.", "Its gap is called direct or indirect in the zone of the magnetic cell, which is twice as large as the crystal's primitive cell and folds its bands.", "r²SCAN can choose the wrong magnetic order, or give one to a crystal that really has none."], "caution": "Some of these results are doubtful; see the notes after them.", "structure": {"cell": {"a": 14.717, "b": 3.631, "c": 5.823, "beta": 108.34}, "sites": [["Ag", "2a", 0, 0, 0], ["Bi", "4i", 0.3238, 0, 0.3122], ["F", "4i", 0.0943, 0, 0.4738], ["F", "4i", 0.1776, 0, 0.9681], ["F", "4i", 0.2857, 0, 0.6688], ["F", "4i", 0.4677, 0, 0.1726]], "relaxed_in": "r²SCAN", "before_relaxation": {"source": "a calculated one from the Alexandria database", "space_group": "C2/m", "cell": {"a": 15.163, "b": 3.643, "c": 5.942, "beta": 106.52}, "sites": [["Ag", "2a", 0, 0, 0], ["Bi", "4i", 0.3208, 0, 0.3048], ["F", "4i", 0.0977, 0, 0.4953], ["F", "4i", 0.1807, 0, 0.9718], ["F", "4i", 0.2847, 0, 0.6633], ["F", "4i", 0.4627, 0, 0.1625]]}}, "values": {"formation_energy_eV_per_atom": -2.213, "energy_above_hull_meV_per_atom": 49, "cohesive_energy_eV_per_atom": 3.53, "band_gap_eV": 0.5, "gap_is_direct": false, "least_direct_gap_eV": 0.69, "density_g_per_cm3": 7.62, "volume_Å3_per_atom": 13.42, "magnetic_order": "antiferromagnetic", "kind_of_order_is_decided_in_this_method": true, "net_moment_μB_per_formula_unit": 0.0, "formation_energy_with_spin_orbit_eV_per_atom": -2.101, "band_gap_with_spin_orbit_eV": 0.48, "dimensions_of_bonding": 3, "is_polar": false, "nearest_neighbours_Å": {"Ag–F": 2.2, "Bi–F": 2.31}, "neighbours": {"Ag": "8 F (4 at 2.20, 2 at 2.67 and 2 at 2.68 Å) [distorted AgF₈ cube]", "Bi": "9 F at 2.31 to 2.49 Å", "F1": "2 Bi at 2.31 Å (103° apart) and 1 Ag at 2.67 Å", "F2": "3 Bi at 2.44 Å and 1 Ag at 2.68 Å", "F3": "3 Bi (1 at 2.32 and 2 at 2.45 Å)", "F4": "2 Ag at 2.20 Å (111° apart) and 1 Bi at 2.49 Å"}, "shortest_distances_of_other_pairs_Å": {"Ag–Ag": 3.63, "Bi–Bi": 3.63}, "lowest_mixture_of_other_formulas": [{"formula": "BiF3", "space_group": "Pnma", "share_of_atoms": 0.727, "formation_energy_eV_per_atom": -2.612, "structure_is_from": "the Materials Project"}, {"formula": "AgF2", "space_group": "Pbca", "share_of_atoms": 0.273, "formation_energy_eV_per_atom": -1.328, "structure_is_from": "the Materials Project"}], "energy_above_that_mixture_meV_per_atom": 49}, "notes_on_the_results": {"notes": ["Through its 8 F, Ag shares edges with 2 Ag and 4 Bi, and corners with 6 Bi. Through its 9 F, Bi shares faces with 2 Bi, edges with 2 Ag and 4 Bi, and corners with 3 Ag.", "Spin–orbit coupling changes the gap by at most a third, and on average narrows the direct gaps by under a third of the least one, so the bands are taken not to be inverted by it.", "Without a U, the gap in r²SCAN of a compound with moments on an open d shell can be several times too narrow."]}, "run_times": {"relaxation_and_ground_state": ["The learned potential PET-MAD, first guess at the structure, which DFT may not use (11 atoms): 17 s on 4 vCPUs (Intel Xeon).", "r²SCAN single point, 9 runs (11 atoms): from 7 s (96 k-points, light settings) to 26 s (98 k-points, spin-polarised, light settings) on 4 vCPUs (AMD EPYC), summing to 2.1 min.", "r²SCAN single point, 10 runs (spin-polarised): from 6 s (22 atoms, 49 k-points, light settings) to 29 s (22 atoms, 144 k-points) on 16 vCPUs (AMD EPYC), summing to 2.4 min.", "r²SCAN relaxation, 2 runs (spin-polarised, 7 steps): 25 s (11 atoms, 280 k-points) and 27 s (22 atoms, 75 k-points) on 16 vCPUs (AMD EPYC).", "r²SCAN single point with band energies, 4 runs (22 atoms, spin-polarised): from 17 s (48 k-points, bands at 13 k-points) to 81 s (144 k-points, bands at 248 k-points) on 16 vCPUs (AMD EPYC), summing to 2.9 min.", "r²SCAN+SOC single point with band energies, 2 runs (22 atoms, 48 k-points): 2.8 min (bands at 13 k-points) and 30 min (with a search for the band edges over many further k-points) on 16 vCPUs (AMD EPYC).", "Together these used 11 vCPU-hours."]}}